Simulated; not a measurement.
{"material": "ZrO2 with Ga on 12.5% of the cation sites and Nb on 12.5% of the cation sites, stress-free", "wanted": "its permittivity, stiffness and piezoelectric constants", "series": ["Fluorite oxides with 4 Ga on cation sites and 4 Nb on cation sites, in a cell of 32 formula units, stress-free: the host changes", "ZrO2 with 4 X on cation sites and 4 Nb on cation sites, in a cell of 32 formula units, stress-free: the element X changes", "ZrO2 with n Ga on cation sites and n Nb on cation sites, in a cell of 32 formula units, stress-free: the number n changes"], "method": "Plane-wave PAW DFT in our DFT code, at 0 K, in a neutral periodic cell of 32 formula units, Zr24Ga4Nb4O64, with a smooth cutoff centred at 570 eV (510 in HSE06). Structures were searched with the learned potential PET-MAD, and relaxed on the forces of r²SCAN+rVV10. The cations are in one fixed quasi-random arrangement. The search for the tetragonal phase leans against forms in which Hf and Zr lose their eighth bond, so such a form can lie lower. The cell's edges are relaxed and its angles held, but for the monoclinic one. Values in r²SCAN, PBEsol, LDA and HSE06 are each relaxed again in that functional, on its own lattice. Gaps are between the last filled and the first empty level on four k-points that include Γ, after a search for lower electronic states. Optical permittivities and Born charges are by perturbation theory, on k-points that our DFT code refines. The ions' harmonic response, the stiffness and the Berry phases are by finite differences on the k-point (¼, ¼, ¼), and in HSE06 on those four points.", "definitions": "Permittivities are relative and at fixed strain, stiffnesses are at fixed field, and piezoelectric constants are the proper ones. All are those of one domain, with no part from moving walls, hopping defects or a change of phase. Axes 1, 2 and 3 are x, y and z, which lie along or near each cell's a, b and c. In the polar phase a is the long axis, and c points along the polarisation as counted from the fluorite structure. The tetragonal phase has a cell like the fluorite's, and its fourfold axis is that of its largest shift, which is usually a. d33f is along c, with the plane across it clamped. A mean is a third of the trace. The effective polar frequency is that at which one vibration with all the Born charges' strength would give the ions' part of the permittivity. The shifts are means along axis 3, for a field or a strain along it, and linearity is tested only there. Coordinations are Hoppe's effective ones.", "known_errors": ["Mean errors of r²SCAN+rVV10 against measurements at room temperature, with marks that were set beforehand: monoclinic and polar fluorites' static permittivity, 17% on 4 values (mark 25%); bulk yttria-stabilised zirconia's static permittivity, 21% on 4 values (mark 20%) and 44% on 1 change with doping, which misses; doped tetragonal and cubic films' static permittivity, 41% on 6 values (mark 25%), which misses; yttria-stabilised zirconia's optical permittivity, 9% on 1 value (mark 10%).", "For HfO2 and its alloys alone, the sizes were off by these amounts: static permittivity −31 to +145% (8 values).", "For ZrO2 and its alloys alone, the sizes were off by these amounts: static permittivity −11 to +27% (6 values); optical permittivity +9% (1 value).", "Laboratories differ by up to about half on these permittivities. Stiffnesses, piezoelectric constants, strained films and uncompensated vacancies weren't checked against measurements.", "Against denser k-meshes, in one or two doped cells, the semilocal permittivities, stiffnesses and e33 moved by 0.2% at most, and the shears' e by under 2%, but the one k-point splits tetragonal HfO2's two equal principal values by up to 6%.", "In 16 polar cells VASP, along our DFT code's patterns of shifts, differed on average by 2.9% in the ions' part of ε33, 3.7% in e33 and 0.6% in C33.", "In 3 doped hafnias, the standard deviation between two or three quasi-random arrangements was 0 to 2% in the monoclinic phase's mean static permittivity, 1 to 5% in the polar one's, 18 to 39% in the tetragonal one's and 7 to 43% in e33.", "In 5 doped zirconias, the standard deviation between two or three quasi-random arrangements was 0 to 1% in the monoclinic phase's mean static permittivity, 1 to 10% in the polar one's, 2 to 7% in the tetragonal one's and 3 to 32% in e33."], "doubts": ["Some of these results are doubtful; see the notes after them."], "phases": {"polar orthorhombic (Pca2₁)": {"not_found": "It relaxed to a structure nearer to the tetragonal phase. It ended 0.25 Å rms from the pure tetragonal phase, with 0 atoms over 0.7 Å from its sites, and 18% of the way to the Pbcn phase."}, "tetragonal (P4₂/nmc)": {"mean_static_permittivity": {"r²SCAN+rVV10": 55.0, "r²SCAN": 50.4, "PBEsol": 42.7, "LDA": 38.6, "HSE06": 44.9}, "static_permittivity's_principal_values": {"r²SCAN+rVV10": [18.9, 51.7, 94.3], "r²SCAN": [19.0, 58.3, 73.8], "PBEsol": [19.4, 49.0, 59.6], "LDA": [19.2, 45.7, 50.9], "HSE06": [18.7, 55.8, 60.2]}, "mean_optical_permittivity": {"r²SCAN+rVV10": 5.11, "r²SCAN": 5.06, "PBEsol": 5.62, "LDA": 5.62, "HSE06": 4.69}, "gap_eV": {"r²SCAN+rVV10": 3.47, "r²SCAN": 3.58, "PBEsol": 3.04, "LDA": 3.01, "HSE06": 4.84}, "lattice_constants_A": {"r²SCAN+rVV10": [5.26, 5.039, 5.033], "r²SCAN": [5.309, 5.05, 5.043], "PBEsol": [5.227, 5.028, 5.031], "LDA": [5.157, 4.991, 4.993], "HSE06": [5.311, 5.038, 5.027]}, "share_of_Hf_and_Zr_with_eight_bonds_of_those_that_vacancies_allow": {"r²SCAN+rVV10": 0.62, "r²SCAN": 0.54, "PBEsol": 0.75, "LDA": 0.79, "HSE06": 0.46}, "no_value": {"r²SCAN+rVV10": "It's unstable against some strain, so nothing that rests on its stiffness is given."}, "what_explains_them_in_r²SCAN+rVV10": {"volume_per_cation_site_A3": 33.35, "density_g_per_cm3": 6.012, "by_element": {"Ga": {"coordination": 4.5, "bond_A": 1.919, "bader_charge_e": 2.01, "mean_born_charge_e": 3.51, "shift_against_O_pm_per_MV_per_cm": 3.59}, "Zr": {"coordination": 6.3, "bond_A": 2.129, "bader_charge_e": 2.69, "mean_born_charge_e": 5.41, "shift_against_O_pm_per_MV_per_cm": 9.02}, "Nb": {"coordination": 5.4, "bond_A": 1.982, "bader_charge_e": 2.87, "mean_born_charge_e": 6.31, "shift_against_O_pm_per_MV_per_cm": 3.58}, "O": {"coordination": 2.9, "bond_A": 2.079, "bader_charge_e": -1.31, "mean_born_charge_e": -2.64}}, "largest_shear_stress_that_the_held_shape_leaves_GPa": 0.7, "anions'_mean_tetragonal_shift_along_a_b_c_A": [0.36, 0.02, 0.02], "effective_polar_frequency_per_cm": 195, "ions'_part_of_the_permittivity_33": {"linear": 86.2, "between fields of ±1 MV/cm": 168.6}}}, "monoclinic (P2₁/c)": {"mean_static_permittivity": {"r²SCAN+rVV10": 21.7, "r²SCAN": 22.0, "PBEsol": 22.6, "LDA": 21.2, "HSE06": 21.1}, "static_permittivity's_principal_values": {"r²SCAN+rVV10": [17.7, 22.4, 24.9], "r²SCAN": [18.2, 22.7, 25.2], "PBEsol": [18.6, 23.4, 25.8], "LDA": [17.5, 22.0, 23.9], "HSE06": [17.5, 21.7, 24.0]}, "mean_optical_permittivity": {"r²SCAN+rVV10": 4.99, "r²SCAN": 4.96, "PBEsol": 5.46, "LDA": 5.46, "HSE06": 4.6}, "Hill_bulk_and_shear_moduli_GPa": {"r²SCAN+rVV10": [201, 77]}, "gap_eV": {"r²SCAN+rVV10": 3.4, "r²SCAN": 3.45, "PBEsol": 2.91, "LDA": 2.86, "HSE06": 4.64}, "lattice_constants_A": {"r²SCAN+rVV10": [5.328, 5.085, 5.112], "r²SCAN": [5.349, 5.101, 5.12], "PBEsol": [5.304, 5.077, 5.12], "LDA": [5.245, 5.035, 5.092], "HSE06": [5.333, 5.093, 5.104]}, "what_explains_them_in_r²SCAN+rVV10": {"angles_deg": [90.0, 90.0, 98.4], "volume_per_cation_site_A3": 34.26, "density_g_per_cm3": 5.853, "by_element": {"Ga": {"coordination": 5.3, "bond_A": 1.99, "bader_charge_e": 2.02, "mean_born_charge_e": 3.65, "shift_against_O_pm_per_MV_per_cm": 1.07}, "Zr": {"coordination": 6.5, "bond_A": 2.128, "bader_charge_e": 2.68, "mean_born_charge_e": 5.33, "shift_against_O_pm_per_MV_per_cm": 0.6}, "Nb": {"coordination": 6.1, "bond_A": 2.023, "bader_charge_e": 2.87, "mean_born_charge_e": 6.2, "shift_against_O_pm_per_MV_per_cm": 0.56}, "O": {"coordination": 3.2, "bond_A": 2.101, "bader_charge_e": -1.31, "mean_born_charge_e": -2.61}}, "largest_shear_stress_that_the_held_shape_leaves_GPa": 0.8, "effective_polar_frequency_per_cm": 333, "ions'_part_of_the_permittivity_33": {"linear": 17.3, "between fields of ±1 MV/cm": 17.4}}}}, "changes": {"from": "ZrO2, stress-free", "the tetragonal phase's mean static permittivity": {"r²SCAN+rVV10": 6.3, "r²SCAN": -6.4, "PBEsol": -8.8, "LDA": -1.6, "HSE06": -7.4, "methods_agree_on_the_sign": "no"}, "the monoclinic phase's mean static permittivity": {"r²SCAN+rVV10": 1.9, "r²SCAN": 1.9, "PBEsol": 2.0, "LDA": 1.7, "HSE06": 1.9, "methods_agree_on_the_sign": "yes"}}, "r²SCAN+rVV10_structure_of_the_tetragonal_phase": {"cell_A": [[10.52, 0.0, 0.0], [0.0, 10.078, 0.0], [0.0, 0.0, 10.067]], "fractional_positions": {"Ga": "0.0060 0.9936 0.9997; 0.5093 0.2649 0.2494; 0.4938 0.4941 0.4835; 0.7244 0.7512 0.0042", "Zr": "0.9828 0.9979 0.4999; 0.9938 0.2322 0.2470; 0.0033 0.2383 0.7681; 0.0083 0.4952 0.0062; 0.9968 0.5024 0.5076; 0.0066 0.7591 0.2367; 0.0079 0.7607 0.7625; 0.2617 0.0063 0.2546; 0.2629 0.9923 0.7561; 0.2548 0.2413 0.0088; 0.2347 0.2395 0.5135; 0.2452 0.4898 0.7512; 0.2626 0.7513 0.0025; 0.2342 0.7527 0.4930; 0.5097 0.0060 0.0054; 0.5051 0.0141 0.4917; 0.5020 0.2614 0.7288; 0.4938 0.5015 0.9935; 0.4968 0.7503 0.2631; 0.7571 0.9814 0.2315; 0.7534 0.0082 0.7599; 0.7311 0.2594 0.9889; 0.7474 0.2547 0.4905; 0.7410 0.7523 0.5035", "Nb": "0.2491 0.4917 0.2547; 0.4930 0.7367 0.7374; 0.7696 0.4999 0.2469; 0.7688 0.5218 0.7602", "O": "0.1625 0.1424 0.1558; 0.0889 0.1364 0.3981; 0.1481 0.1221 0.6520; 0.0998 0.1205 0.9047; 0.0964 0.3793 0.1438; 0.1656 0.3908 0.3888; 0.0869 0.3702 0.6333; 0.1487 0.3670 0.8839; 0.1675 0.6283 0.1376; 0.0830 0.6355 0.3840; 0.1567 0.6181 0.6256; 0.0989 0.6205 0.8828; 0.1037 0.8753 0.1013; 0.1443 0.8807 0.3599; 0.0919 0.8687 0.6097; 0.1702 0.8537 0.8567; 0.4130 0.1447 0.1425; 0.3423 0.1174 0.4007; 0.4022 0.1096 0.6419; 0.3480 0.1016 0.9012; 0.3317 0.4062 0.1101; 0.4119 0.3917 0.3492; 0.3390 0.3610 0.6285; 0.4006 0.3648 0.8719; 0.4174 0.6433 0.1132; 0.3298 0.6304 0.3575; 0.4172 0.6046 0.6204; 0.3487 0.6189 0.8666; 0.3546 0.8910 0.1207; 0.3956 0.8746 0.3828; 0.3420 0.8466 0.6376; 0.4227 0.8620 0.8721; 0.6674 0.1076 0.1045; 0.5899 0.1456 0.3673; 0.6509 0.1209 0.6155; 0.5946 0.1410 0.8673; 0.5820 0.3556 0.1010; 0.6711 0.3791 0.3419; 0.5826 0.3657 0.5791; 0.6500 0.4000 0.8504; 0.6705 0.6075 0.1305; 0.5843 0.6317 0.3993; 0.6615 0.6311 0.6538; 0.5899 0.6504 0.8859; 0.5987 0.8668 0.1361; 0.6468 0.8850 0.3843; 0.5852 0.8650 0.6339; 0.6716 0.8974 0.8997; 0.9167 0.0868 0.1290; 0.8404 0.1168 0.3674; 0.8997 0.1402 0.6191; 0.8436 0.1523 0.8660; 0.8435 0.3562 0.1305; 0.9115 0.3655 0.3825; 0.8275 0.3987 0.6267; 0.8994 0.3948 0.8723; 0.9240 0.5903 0.1592; 0.8307 0.6056 0.3937; 0.9057 0.6304 0.6420; 0.8429 0.6451 0.8914; 0.8437 0.8324 0.1228; 0.8942 0.8635 0.3724; 0.8383 0.8840 0.6217; 0.9242 0.9115 0.8590"}}, "notes_on_the_results": {"doubts": ["In every method the tetragonal cell has distorted with the cell's own period, and only 46 to 79% of the Hf and Zr that could have eight bonds keep them. That can halve its permittivity.", "In r²SCAN+rVV10 the tetragonal cell would deform if it were wholly free, so its permittivity is only that of a held cell. The other methods weren't tested for that.", "The tetragonal phase's ions don't respond linearly to fields of ±1 MV/cm in r²SCAN+rVV10, so its linear values may hold only for much smaller ones."]}, "run_times": ["one phase's search with PET-MAD, and its r²SCAN+rVV10 relaxations in our DFT code, 6 runs (96 atoms): 205 to 734 s each on 8 vCPUs (AMD EPYC).", "r²SCAN+rVV10 relaxations and responses to fields and strains, for 2 phases, in our DFT code (96 atoms): 1,687 s on 16 vCPUs (AMD EPYC).", "the phases relaxed again in r²SCAN, in our DFT code, with steps from PET-MAD (96 atoms): 123 s on 8 vCPUs (AMD EPYC).", "r²SCAN relaxations and responses to fields and strains, for 2 phases, in our DFT code (96 atoms): 776 s on 16 vCPUs (AMD EPYC).", "the phases relaxed again in PBEsol, in our DFT code, with steps from PET-MAD (96 atoms): 112 s on 8 vCPUs (AMD EPYC).", "PBEsol relaxations and responses to fields and strains, for 2 phases, in our DFT code (96 atoms): 503 s on 16 vCPUs (AMD EPYC).", "the phases relaxed again in LDA, in our DFT code, with steps from PET-MAD (96 atoms): 124 s on 8 vCPUs (AMD EPYC).", "LDA relaxations and responses to fields and strains, for 2 phases, in our DFT code (96 atoms): 633 s on 16 vCPUs (Intel Xeon).", "HSE06 relaxations and responses to fields and strains, for 2 phases, in our DFT code (96 atoms): 184 s on one H200."]}